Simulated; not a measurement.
{"material": "A free film of polar orthorhombic (Pca2₁) HfO2 with (101) faces, 12 layers of cations thick, at its crystal's own lattice, with 1 × (F⁻ added on the polarisation's positive face and O replaced by F on its negative one) in the cell", "series": ["A free film of polar orthorhombic (Pca2₁) HfO2 with (101) faces, at its crystal's own lattice, with 1 × (F⁻ added on the polarisation's positive face and O replaced by F on its negative one) in the cell. What changes is the thickness.", "A free film of polar orthorhombic (Pca2₁) HfO2 with (101) faces, 12 layers of cations thick, at its crystal's own lattice. What changes is what cancels the polarisation's bound charge.", "A free film of a compound in the phase polar orthorhombic (Pca2₁) with (101) faces, 12 layers of cations thick, at its crystal's own lattice, with 1 × (F⁻ added on the polarisation's positive face and O replaced by F on its negative one) in the cell. What changes is the compound."], "method": "Plane-wave PAW DFT in VASP 6.6.1, with static nuclei and a 600 eV cutoff, on a neutral periodic film of Hf24O47F2 with 14 Å of vacuum and a dipole correction. It was cut from the crystal's r²SCAN+rVV10 structure (indexed on a cell of 5.225, 5.015 and 5.038 Å at 90.0°, 90.0° and 90.0°), with a face of 5.015 × 7.258 Å at 90.0°. Energies are on a 2×1 k-mesh that is shifted off Γ. Levels are on a 2×2 one with Γ, which can miss a band's edge, and so are HSE06's energies, as differences from r²SCAN+rVV10's. One-shot HSE06 is HSE06's energy and levels on r²SCAN+rVV10's orbitals, without self-consistency. There is no vibrational energy, substrate or electrode. The learned potential PET-MAD, with an electrostatic term of ours, relaxed 770 arrangements of a face on 1 cut of the crystal, with the inside held, and then 48 whole films. It also relaxed 1 start made from the forms that like films take at another thickness or strain, in a smaller cell or in a like compound. With steps from PET-MAD, r²SCAN+rVV10 relaxed 3 structures, and this is the lowest that keeps the phase. The others ended +0.03 and +0.13 eV from it. No larger cell was searched, and no other phase unless this film or a like one fell into it. Every atom was free, with no symmetry. The other functionals' values are single points on that structure and on its crystal's. By our own marks, a film keeps its phase if at most a twentieth of its middle layers' bonds break, as few are new, and as vectors they lie within 0.35 Å of the crystal's on average. A bond that moves by over 1.2 Å counts as broken.", "known_errors": ["We have no measured energy for this sort of ending.", "The crystals' ionisation energies in HSE06, one-shot or self-consistent, against 9 from photoemission on oxides and GaN: 7% off on average (our mark is 10%), and 3 are too large in size; the changes between them are 71% off (mark 50%), and 24 of 27 go the right way. This missed our marks.", "A search with twice the effort, from another seed, found a lower form, by over 0.02 J/m², in 3 of 34 films with an ending or moved ions that keep their phase. The largest gain was 0.09 J/m², or 8% of their mean surface energy.", "The records give the forms so found, but a film with no such start may have missed as much.", "In PBEsol, Quantum ESPRESSO's energies for each area differ from VASP's by 1.1% on average, in 82 of our bare films.", "On average over the 348 of our bare HfO2 films that had both, one-shot HSE06 differs from self-consistent HSE06 by 0.3% in the energy for each area, +0.05 eV (+0.6%) in the ionisation energy and +0.13 eV (+2.5%) in the gap.", "Another code, our DFT code, with its own PAW files, puts the polar, antipolar and tetragonal crystals' r²SCAN+rVV10 energies over the monoclinic's within 2.1 meV per cation of VASP's, and within 3.5%."], "doubts": ["Some of these results are doubtful; see the notes after them."], "thickness_at_the_crystal's_density_nm": 2.18, "r²SCAN+rVV10_phase": "Of the 81 bonds that its middle has as cut, it has broken 0, and it has made 0 new. As vectors they lie 0.03 Å from the crystal's. The coordination there is 6.8. So it keeps its phase.", "energies": {"about": "The film's energy over that of its crystal and the gases, for the area of its two faces, so it's their mean. The cell takes up 2 HF and gives off 1 H2O, as free molecules at 0 K.", "surface_energy_J_per_m2": {"r²SCAN+rVV10": 1.376, "r²SCAN": 1.13, "PBEsol": 1.068, "LDA": 1.272, "one-shot HSE06": 1.03, "spread_as_percent_of_the_main_value": 25}, "the_compound's_usual_phase": "monoclinic (P2₁/c)", "the_film's_energy_over_that_phase's_crystal_and_the_gases_meV_per_cation": {"r²SCAN+rVV10": 305.2, "r²SCAN": 275.6, "PBEsol": 262.1, "LDA": 289.4, "one-shot HSE06": 266.9}, "its_own_crystal's_part_of_that_meV_per_cation": {"r²SCAN+rVV10": 44.8, "r²SCAN": 61.7, "PBEsol": 60.0, "LDA": 48.6, "one-shot HSE06": 71.9}, "energy_of_the_change_from_the_bare_film_eV": {"for": "each pair of charges", "r²SCAN+rVV10": -5.193, "r²SCAN": -5.01, "PBEsol": -4.735, "LDA": -4.95, "one-shot HSE06": -4.645, "methods_agree_on_the_sign": "yes"}}, "r²SCAN+rVV10_stress": {"about": "The film's stress beyond its crystal's, as the mean of its two faces. It's positive where a face would shrink, and x is along the cell's first axis.", "surface_stress_N_per_m": {"xx": 0.23, "yy": 5.35, "xy": -0.54}}, "r²SCAN+rVV10_polarisation": {"the_crystal's_bound_charge_by_formal_charges": "0.91 e on each face of the cell (40 μC/cm²), positive on the bottom", "opposite_charge_of_the_moved_ions_e": 1, "cations'_mean_shift_against_the_anions_along_x_y_and_the_normal_A": {"in_the_crystal": [0.0, -0.199, -0.207], "in_the_film's_middle": [-0.001, -0.205, -0.223]}, "about_that_shift": "The film's is the crystal's, plus the mean change in each middle cation's offset from the centre of the 8 anions that are its nearest in the unstrained crystal.", "that_shift_in_the_middle_along_the_crystal's_as_percent_of_it": 105}, "levels_eV": {"the_top's_vacuum_over_the_bottom's": {"r²SCAN+rVV10": 0.41, "r²SCAN": 0.41, "PBEsol": 0.41, "LDA": 0.42}, "about_the_edges": "Against the vacuum beside each face. The film's own edges are its last filled and first empty levels, wherever in the film they lie. The crystal's edges are those of the bulk, placed by the mean potential at the middle layers' cations, so they leave out surface states and confinement.", "the_film's_own_edges": {"r²SCAN+rVV10": {"top": {"ionisation_energy": 7.35, "electron_affinity": 3.1}, "bottom": {"ionisation_energy": 6.95, "electron_affinity": 2.7}, "gap": 4.25}, "one-shot HSE06": {"top": {"ionisation_energy": 8.1, "electron_affinity": 2.78}, "bottom": {"ionisation_energy": 7.69, "electron_affinity": 2.37}, "gap": 5.32}}, "the_crystal's_edges": {"r²SCAN+rVV10": {"top": {"ionisation_energy": 7.48, "electron_affinity": 2.57}, "bottom": {"ionisation_energy": 7.08, "electron_affinity": 2.16}, "gap": 4.91}, "one-shot HSE06": {"top": {"ionisation_energy": 8.23, "electron_affinity": 2.08}, "bottom": {"ionisation_energy": 7.83, "electron_affinity": 1.67}, "gap": 6.15}}, "change_in_the_crystal's_ionisation_energy_from_the_bare_film_as_the_faces'_mean": {"r²SCAN+rVV10": 0.54, "one-shot HSE06": 0.54, "methods_agree_on_the_sign": "yes"}}, "r²SCAN+rVV10_structure": {"about": "Coordinations are Hoppe's effective ones, with their weighted bond lengths. An anion's charge is Bader's, with its hydrogens'. A face's anions are those down to 1.2 Å under its outer layer of cations.", "space_group_within_0.05_A": "P1", "its_cut_leaves_two_like_faces": false, "the_crystal": {"coordination": 6.8, "bond_A": 2.131, "bader_charge_e": 2.66, "anions": ["4 O on 3 cations at 2.10 Å, -1.32 e", "4 O on 4 cations at 2.17 Å, -1.34 e"]}, "layers_of_cations_from_the_top": {"coordination": [5.1, 6.5, 6.8, 6.7, 6.8, 6.8, 6.8, 6.8, 6.7, 6.8, 6.7, 5.2], "bond_A": [2.046, 2.127, 2.129, 2.128, 2.13, 2.131, 2.131, 2.132, 2.133, 2.141, 2.153, 2.061], "bader_charge_e": [2.62, 2.66, 2.66, 2.66, 2.66, 2.66, 2.66, 2.66, 2.66, 2.67, 2.65, 2.61]}, "spacings_between_them_A": [1.639, 1.918, 1.784, 1.824, 1.809, 1.815, 1.806, 1.809, 1.821, 1.826, 1.655], "their_changes_from_the_crystal's_percent": [-9.6, 5.8, -1.6, 0.6, -0.2, 0.1, -0.4, -0.2, 0.4, 0.7, -8.7], "each_face's_anions_and_any_foreign_ones_inside": {"top": ["1 F on 1 cation at 1.91 Å, -0.70 e", "4 O on 3 cations at 2.11 Å, -1.31 e"], "bottom": ["1 F on 2 cations at 2.22 Å, -0.77 e", "1 O on 2 cations at 2.02 Å, -1.27 e", "3 O on 3 cations at 2.15 Å, -1.31 e"]}, "cell_A": [[5.015, 0.0, 0.0], [0.0, 7.258, 0.0], [0.0, 0.0, 36.7]], "fractional_positions": {"F": "0.8098 0.1890 0.8092; 0.8871 0.1409 0.2033", "O": "0.4880 0.4675 0.7609; 0.5556 0.9666 0.7552; 0.9754 0.5002 0.7549; 0.0683 0.1738 0.7321; 0.9474 0.7969 0.7090; 0.4466 0.6958 0.7079; 0.5253 0.2274 0.7063; 0.9274 0.4492 0.6797; 0.5515 0.9552 0.6611; 0.0753 0.0714 0.6592; 0.4642 0.4723 0.6556; 0.0721 0.7115 0.6313; 0.4588 0.2103 0.6104; 0.9301 0.3313 0.6084; 0.5411 0.7309 0.6074; 0.9285 0.9715 0.5827; 0.5430 0.4707 0.5612; 0.0735 0.5948 0.5590; 0.4599 0.9861 0.5580; 0.0751 0.2306 0.5333; 0.4589 0.7297 0.5115; 0.9263 0.8558 0.5098; 0.5426 0.2447 0.5086; 0.9265 0.4899 0.4840; 0.5424 0.9892 0.4619; 0.0760 0.1160 0.4604; 0.4592 0.5033 0.4593; 0.0757 0.7499 0.4351; 0.4586 0.2486 0.4124; 0.9238 0.3756 0.4108; 0.5407 0.7618 0.4100; 0.9181 0.0105 0.3870; 0.5436 0.5055 0.3629; 0.0804 0.6403 0.3625; 0.4553 0.0236 0.3601; 0.0899 0.2685 0.3384; 0.9154 0.9115 0.3147; 0.4586 0.7726 0.3142; 0.5500 0.2774 0.3081; 0.9110 0.5377 0.2930; 0.0798 0.1934 0.2661; 0.4452 0.5532 0.2633; 0.5498 0.0261 0.2584; 0.1024 0.8334 0.2485; 0.8653 0.5362 0.2224; 0.4076 0.3162 0.2117; 0.3641 0.8182 0.1908", "Hf": "0.7360 0.2426 0.7592; 0.7033 0.7054 0.7494; 0.2417 0.4368 0.7139; 0.2809 0.9748 0.7053; 0.7344 0.6918 0.6601; 0.7305 0.2293 0.6546; 0.2666 0.9532 0.6122; 0.2687 0.4853 0.6054; 0.7330 0.2105 0.5623; 0.7329 0.7455 0.5559; 0.2683 0.4699 0.5130; 0.2691 0.0047 0.5065; 0.7328 0.7292 0.4638; 0.7324 0.2633 0.4569; 0.2677 0.9895 0.4142; 0.2675 0.5217 0.4080; 0.7345 0.2459 0.3642; 0.7312 0.7833 0.3594; 0.2703 0.5041 0.3169; 0.2707 0.0452 0.3075; 0.7513 0.7653 0.2704; 0.7230 0.3154 0.2545; 0.2547 0.0509 0.2182; 0.2462 0.5906 0.2165"}}, "notes_on_the_results": {"doubts": ["The bare film that its change counts from is only metastable, 0.42 J/m² over one that has left the phase, in r²SCAN+rVV10."]}, "run_times": ["a crystal's r²SCAN+rVV10 relaxation in VASP, with steps from PET-MAD (12 atoms): 430 s on 8 vCPUs (AMD EPYC).", "a search of the faces with the learned potential PET-MAD, 5 runs (72 to 73 atoms): 341 to 567 s each on 16 vCPUs (AMD EPYC, Intel Xeon).", "a film's r²SCAN+rVV10 relaxation in VASP, with steps from PET-MAD, 17 runs (72 to 73 atoms): 762 to 8,532 s each on 16 vCPUs (AMD EPYC, Intel Xeon).", "relaxations with the learned potential PET-MAD, 6 runs (72 to 73 atoms): 39 to 187 s each on 8 vCPUs (AMD EPYC, Intel Xeon).", "a film's single points in VASP, in r²SCAN+rVV10, r²SCAN, PBEsol and the LDA, with Bader's charges by critic2, 2 runs (72 to 73 atoms): 1,744 to 2,931 s each on 16 vCPUs (Intel Xeon).", "a film's one-shot HSE06 single point in VASP, after one in r²SCAN+rVV10 (73 atoms): 1,368 s on 32 vCPUs (AMD EPYC).", "a crystal's single points in VASP, in r²SCAN+rVV10, r²SCAN, PBEsol and the LDA, with Bader's charges by critic2, 2 runs (12 atoms): 183 to 257 s each on 8 vCPUs (AMD EPYC).", "a crystal's one-shot HSE06 single point in VASP, after one in r²SCAN+rVV10, 3 runs (12 atoms): 124 to 227 s each on 8 vCPUs (AMD EPYC).", "a crystal's r²SCAN+rVV10 relaxation in VASP, with steps from PET-MAD (12 atoms): 473 s on 16 vCPUs (AMD EPYC).", "a crystal's single points in VASP, in r²SCAN+rVV10, r²SCAN, PBEsol and the LDA, with Bader's charges by critic2 (12 atoms): 176 s on 16 vCPUs (AMD EPYC).", "a film's r²SCAN+rVV10 single point in VASP, as a triplet (72 atoms): 2,502 s on 16 vCPUs (AMD EPYC).", "a film's one-shot HSE06 single point in VASP, after one in r²SCAN+rVV10 (72 atoms): 1,562 s on 16 vCPUs (AMD EPYC).", "a molecule's r²SCAN+rVV10 relaxation in VASP, and its single points in the other functionals, 2 runs (2 to 3 atoms): 457 to 496 s each on 16 vCPUs (AMD EPYC)."]}